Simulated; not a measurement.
{"formula": "ZnInGaTe2Se2", "space_group": "C2", "property": "effective masses", "method": {"name": "r²SCAN+rVV10 without spin–orbit coupling or phonons, as the bare bands' conductivity masses, averaged over each edge's carriers at 300 K", "program": "The DFT code and BoltzTraP2 26.3.1", "known_error": "In our tests against HSE06 with spin–orbit coupling, r²SCAN's mean masses were 8% off for the electrons of 12 semiconductors and 13% off for the holes of nine, which were mostly too light."}, "notes": ["A carrier's mass is the harmonic mean over directions.", "The distance to the next band is the least at one k-point, among the states within 0.1 eV of the edge.", "Spin–orbit coupling on its heavy atoms can change the masses markedly.", "Coordinates of k are in the reciprocal axes of the conventional cell.", "The remaining notes are on the crystal's structure and ground state.", "The gap in r²SCAN+rVV10 is typically 20 to 30% too narrow, by our tests.", "With spin–orbit coupling a gap in r²SCAN+rVV10 is usually too narrow, so it needn't be nearer the real one than the gap without."], "structure": {"cell": {"a": 8.259, "b": 11.351, "c": 5.954, "beta": 133.82}, "sites": [["Zn", "2a", 0, 0, 0], ["In", "2a", 0, 0.503, 0], ["Ga", "2b", 0, 0.7655, 0.5], ["Te", "4c", 0.2184, 0.1463, 0.4764], ["Se", "4c", 0.2372, 0.8701, 0.9943]], "relaxed_in": "r²SCAN+rVV10", "starting_structure": "a calculated one from the Open Quantum Materials Database"}, "values": {"electron_mass_mₑ": 0.22, "electron_masses_by_direction_mₑ": {"along a": 0.18, "along b": 0.24, "normal to the ab plane": 0.27}, "electron_density_of_states_mass_mₑ": 0.26, "effective_density_of_conduction_states_at_300_K_per_cm3": 3.3e+18, "conduction_bottom_at": "zone-boundary point k = (1, 0, −0.5)", "distance_to_the_next_conduction_band_eV": 0.87, "hole_mass_mₑ": 0.38, "hole_masses_by_direction_mₑ": {"at 2° from a": 0.16, "along b": 0.79, "at 2° from the normal to the ab plane": 4.0}, "hole_density_of_states_mass_mₑ": 0.71, "effective_density_of_valence_states_at_300_K_per_cm3": 1.5e+19, "valence_top_at": "Γ", "distance_to_the_next_valence_band_eV": 0.16}, "ground_state": {"method": "r²SCAN+rVV10", "program": "dft", "energy_above_hull_meV_per_atom": 28, "magnetic_order": "none"}, "run_times": {"this_property": ["r²SCAN+rVV10 single point with band energies, 2 runs (7 atoms, 48 k-points): 16 s (bands at 25 k-points) and 26 s (bands at 75 k-points) on 4 vCPUs (AMD EPYC).", "r²SCAN+rVV10 single point with band energies, 4 runs (7 atoms, 48 k-points): from 18 s to 23 s (both of those: bands at 320 k-points) on 16 vCPUs (AMD EPYC), summing to 82 s.", "BoltzTraP2, band interpolation and Boltzmann transport (7 atoms, 4 bands, 614 irreducible k-points): 41 s on 4 vCPUs (AMD EPYC).", "Together these used 27 vCPU-minutes."]}}